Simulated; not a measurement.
{"formula": "La6PtO12", "space_group": "R-3", "property": "phonon spectrum", "method": {"name": "harmonic phonons by finite displacements in r²SCAN", "program": "The DFT code for the forces and phonopy 4.13 for the interpolation, with our own scripts for the force constants and sums", "known_error": "In our tests of r²SCAN on magnetic insulators, mostly with a U, the highest optical frequency at Γ, without any longitudinal shift, was typically 1% from the measured one and at worst 35% (17 crystals), and the entropy, which lacks the spins' part, up to 22% too low (4)."}, "notes": ["The force constants are from frozen waves at 8 distinct wavevectors, on a superlattice that is at least 13 Å across.", "The k-mesh stands for a supercell 40 Å across, and not the 48 or more that we aim at in a metal, to keep within our limits on one calculation's memory and time.", "Its magnetic state has less symmetry than its space group, as has any distortion that comes with it, which can split modes, and where it makes two kinds of one named point, the softer is listed.", "The sums over the modes are given whether or not the crystal survives to each temperature, and leave out anharmonicity, thermal expansion and the spins' part.", "An instability between the calculated wavevectors could be missed, as could a weak one to a uniform strain.", "The Debye temperature is that of a Debye spectrum with the same mean frequency, and can lie far from the usual one, which rests on the sound waves.", "The dispersion's lines are in the reciprocal axes of the conventional cell, and run from Γ up to the wave that doubles the primitive cell. A point with * is interpolated, which is least sure for the lowest branches, and can make a real mode imaginary. The moments make some equivalent directions unlike. Each line is only one of those, and its indices don't say which. Without the LO–TO splitting, its longitudinal modes may be too low at ζ = 0, and any interpolated point is less sure.", "Wavevectors q are in the reciprocal axes of the conventional cell. After ≡ comes the shortest equivalent one.", "The values leave out spin–orbit coupling.", "The remaining notes are on the crystal's structure and ground state.", "The ground state's two gaps alone don't show whether spin–orbit coupling has inverted the bands.", "The magnetic orders were compared without spin–orbit coupling, which is strong on Pt, and can change which is lowest.", "r²SCAN can choose the wrong magnetic order, or give one to a crystal that really has none."], "caution": "Some of these results are doubtful; see the notes after them.", "structure": {"cell": {"a": 10.319, "c": 9.938}, "sites": [["La", "18f", 0.0478, 0.2557, 0.6488], ["Pt", "3a", 0, 0, 0], ["O", "18f", 0.0377, 0.2279, 0.405], ["O", "18f", 0.0432, 0.1802, 0.894]], "relaxed_in": "r²SCAN", "starting_structure": "a calculated one from the Alexandria database"}, "values": {"has_imaginary_modes": false, "highest_frequency_cm-1": 627, "optical_frequencies_at_gamma_cm-1": [83, 84, 94, 96, 106, 109, 112, 122, 123, 125, 126, 129, 165, 169, 172, 173, 177, 187, 196, 208, 213, 239, 248, 260, 271, 277, 288, 291, 292, 295, 302, 308, 313, 319, 322, 334, 348, 357, 358, 360, 364, 366, 411, 436, 446, 463, 468, 493, 511, 520, 549, 554, 558, 612], "frequencies_at_zone_boundary_cm-1": {"q = (1/2, 0, 1/2)": [58, 62, 64, 68, 80, 91, 93, 111, 111, 114, 116, 122, 125, 126, 137, 137, 165, 173, 178, 179, 182, 195, 208, 209, 244, 258, 264, 265, 271, 283, 284, 287, 296, 308, 315, 317, 324, 331, 344, 346, 357, 358, 364, 390, 397, 409, 417, 437, 464, 474, 487, 513, 516, 540, 542, 582, 624], "q = (0, 1/2, 1)": [61, 69, 73, 82, 90, 92, 99, 103, 108, 114, 116, 117, 125, 132, 136, 141, 145, 169, 170, 178, 183, 190, 204, 210, 241, 251, 259, 266, 272, 281, 284, 290, 299, 304, 309, 313, 335, 339, 345, 347, 350, 351, 363, 380, 410, 417, 430, 447, 462, 469, 485, 511, 535, 540, 555, 560, 627], "q = (0, 0, 3/2) ≡ (0, 1, 1/2)": [75, 75, 84, 93, 94, 100, 100, 106, 111, 111, 115, 116, 116, 119, 131, 137, 146, 157, 166, 172, 183, 199, 200, 204, 240, 249, 255, 265, 271, 274, 292, 293, 303, 311, 316, 324, 332, 338, 342, 346, 351, 354, 356, 365, 411, 433, 444, 447, 449, 457, 486, 527, 540, 543, 548, 576, 618]}, "dispersion_cm-1": {"(ζ, 0, 0)": {"ζ = 0": [0, 0, 0, 83, 84, 94, 96, 107, 109, 112, 122, 123, 125, 126, 129, 165, 169, 172, 173, 177, 187, 196, 208, 213, 239, 248, 260, 271, 277, 288, 291, 292, 295, 302, 308, 313, 319, 322, 334, 348, 357, 358, 360, 364, 366, 411, 436, 446, 463, 468, 493, 511, 520, 549, 554, 558, 612], "ζ = 3/4*": [65, 66, 78, 80, 87, 89, 96, 104, 109, 113, 119, 121, 123, 128, 137, 141, 149, 159, 168, 178, 186, 192, 202, 211, 248, 256, 259, 265, 275, 278, 281, 286, 303, 310, 312, 317, 329, 340, 343, 347, 350, 356, 362, 385, 401, 419, 430, 437, 455, 476, 491, 517, 534, 543, 558, 571, 613], "ζ = 3/2": [62, 68, 74, 84, 89, 89, 97, 105, 106, 117, 119, 123, 124, 128, 135, 138, 145, 169, 171, 177, 181, 190, 204, 208, 252, 257, 261, 269, 271, 277, 278, 291, 295, 300, 307, 316, 335, 337, 346, 349, 352, 352, 366, 376, 411, 419, 424, 443, 459, 471, 479, 511, 535, 539, 565, 570, 620]}, "(ζ, ζ, 0)": {"ζ = 0": [0, 0, 0, 83, 84, 94, 96, 107, 109, 112, 122, 123, 125, 126, 129, 165, 169, 172, 173, 177, 187, 196, 208, 213, 239, 248, 260, 271, 277, 288, 291, 292, 295, 302, 308, 313, 319, 322, 334, 348, 357, 358, 360, 364, 366, 411, 436, 446, 463, 468, 493, 511, 520, 549, 554, 558, 612], "ζ = 1/3*": [51, 55, 80, 83, 89, 92, 98, 103, 105, 113, 115, 119, 124, 130, 137, 145, 149, 169, 173, 178, 186, 191, 199, 215, 248, 255, 264, 266, 274, 281, 282, 288, 300, 301, 314, 321, 326, 333, 341, 349, 352, 354, 361, 392, 397, 417, 428, 428, 455, 480, 495, 515, 533, 544, 557, 575, 602], "ζ = 1/2": [63, 70, 72, 85, 88, 92, 100, 103, 105, 114, 116, 119, 124, 131, 137, 138, 144, 171, 172, 175, 179, 189, 204, 212, 248, 254, 263, 271, 274, 278, 279, 299, 302, 309, 313, 318, 323, 335, 343, 343, 347, 350, 368, 384, 407, 418, 430, 443, 455, 480, 493, 508, 539, 543, 558, 586, 595]}, "(0, 0, ζ)": {"ζ = 0": [0, 0, 0, 83, 84, 94, 96, 107, 109, 112, 122, 123, 125, 126, 129, 165, 169, 172, 173, 177, 187, 196, 208, 213, 239, 248, 260, 271, 277, 288, 291, 292, 295, 302, 308, 313, 319, 322, 334, 348, 357, 358, 360, 364, 366, 411, 436, 446, 463, 468, 493, 511, 520, 549, 554, 558, 612], "ζ = 3/4*": [59, 60, 78, 80, 82, 85, 88, 92, 112, 114, 115, 121, 125, 132, 139, 143, 153, 158, 172, 179, 185, 199, 202, 205, 255, 257, 259, 269, 271, 280, 282, 292, 304, 309, 313, 324, 331, 335, 346, 348, 349, 357, 370, 373, 377, 421, 433, 442, 457, 474, 485, 527, 528, 529, 566, 576, 610], "ζ = 3/2": [75, 75, 84, 93, 94, 100, 100, 106, 111, 111, 115, 116, 116, 119, 131, 137, 146, 157, 166, 172, 183, 199, 200, 204, 240, 249, 255, 265, 271, 274, 292, 293, 303, 311, 316, 324, 332, 338, 342, 346, 351, 354, 356, 365, 411, 433, 444, 447, 449, 457, 486, 527, 540, 543, 548, 576, 618]}}, "density_of_states": {"bin_width_cm-1": 40, "percent_of_modes": [0, 5, 14, 10, 9, 3, 10, 10, 12, 4, 5, 4, 3, 5, 2, 2]}, "mean_frequency_cm-1": 276, "mean_frequency_by_element_cm-1": {"La": 135, "Pt": 187, "O": 354}, "debye_temperature_of_the_mean_frequency_K": 529, "widest_gap_cm-1": 23, "branch_groups": [{"branches": 24, "range_cm-1": [0, 216], "kinetic_energy_percent": {"La": 71, "O": 20}}, {"branches": 33, "range_cm-1": [239, 627], "kinetic_energy_percent": {"O": 95}}], "zero_point_energy_meV_per_atom": 51.3, "vibrational_free_energy_meV_per_atom": {"50 K": 51, "100 K": 49, "200 K": 36, "298 K": 15, "600 K": -88, "1000 K": -283}, "vibrational_entropy_J_per_K_mol_atoms": {"50 K": 2.0, "100 K": 6.9, "200 K": 16.7, "298 K": 24.5, "600 K": 40.3, "1000 K": 52.7}, "isochoric_heat_capacity_J_per_K_mol_atoms": {"50 K": 4.3, "100 K": 10.3, "200 K": 17.8, "298 K": 21.0, "600 K": 23.8, "1000 K": 24.5}, "isochoric_specific_heat_at_298_K_J_per_g_K": 0.327, "mean_on_site_force_constant_N_per_m": {"La": 183, "Pt": 639, "O": 132}, "rms_displacement_along_one_axis_at_298_K_Å": {"La": 0.073, "Pt": 0.06, "O": 0.09}, "rms_displacement_along_one_axis_at_0_K_Å": {"La": 0.033, "Pt": 0.027, "O": 0.06}, "rms_displacement_by_axis_at_298_K_Å": {"La": {"c": 0.073, "perpendicular to c": 0.074}, "Pt": {"c": 0.058, "perpendicular to c": 0.061}, "O": {"c": 0.088, "perpendicular to c": 0.091}}}, "ground_state": {"method": "r²SCAN", "program": "dft", "energy_above_hull_meV_per_atom": 51, "magnetic_order": "ferromagnetic"}, "notes_on_the_results": {"notes": ["With so small a gap the electrons are smeared by 0.15 eV, as a metal's are, which can put some of them across it.", "The band gap in r²SCAN is too small for Born charges, so the LO–TO splitting is left out near Γ, and the top of each band of modes may be too low. So may the highest frequency, and any gap between the bands may be too wide or not be real.", "The zone's boundary is listed only where a wave doubles the cell. The softest mode there has 63% of its kinetic energy on La, 25% on Pt and 12% on O, and moves the atoms mostly perpendicular to c.", "The forces are those of its calculated ferromagnetic order at 0 K.", "The remaining notes are on the crystal's structure and ground state.", "A distortion to a lower symmetry strains the crystal by up to 0.5% and shifts atoms by up to 0.06 Å, which is averaged out in the structure that is given.", "Without a U, the gap in r²SCAN of a compound with moments on an open d shell can be several times too narrow.", "By the formula's charges, its Pt has four 5d electrons, and in an octahedron spin–orbit coupling usually leaves such an ion with no moment (J = 0). So the real crystal may well have no moments on Pt, and no order of them. In our tests K₂OsBr₆ and Ba₂YIrO₆ kept their moments even with the coupling, though both are really non-magnetic (Warzanowski et al., doi:10.1103/PhysRevB.108.125120, 2023; and Hammerath et al., arXiv:1707.06027, 2017)."]}, "run_times": {"this_property": ["r²SCAN single point, 271 runs (spin-polarised): from 47 s (19 atoms, 192 k-points) to 2.7 min (38 atoms, 96 k-points) on 16 vCPUs (AMD EPYC), summing to 8.1 h.", "phonopy, phonon spectrum and thermal properties from given force constants (19 atoms): 3 s on 4 vCPUs (AMD EPYC).", "phonopy, phonon density of states from given force constants (19 atoms): 3 s on 4 vCPUs (AMD EPYC).", "phonopy, phonon dispersion from given force constants (19 atoms): 2 s on 4 vCPUs (AMD EPYC).", "Together these used 130 vCPU-hours."]}}